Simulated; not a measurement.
{"formula": "Ni4RhPt", "space_group": "P4/mmm", "property": "electric field gradients and quadrupole couplings", "method": {"name": "r²SCAN", "program": "our DFT code", "known_error": "These runs use our DFT code's usual PAW data, as the ground state did."}, "notes": ["The gradients are for atoms at rest. Vzz is the tensor's principal value of largest size. A coupling is the size of eQVzz/h, for the isotope's tabulated quadrupole moment Q (Stone, IAEA, INDC(NDS)-0833, 2021). A site's number counts its element's sites in the structure's order.", "Spin–orbit coupling is left out, which can move the gradients at and beside Pt. In our tests it moved some heavy elements' by next to nothing, and Bi's in Bi₂Se₃ by over half.", "We haven't compared a gradient at Pt with measurement, so the known error doesn't cover it.", "The gradients are those of the magnetic state, whose order, uneven filling of the orbitals or slight distortion can give a site a gradient or an asymmetry that the structure's symmetry forbids. Where it makes a site's atoms differ, the largest is given. An NQR line leaves out the hyperfine field of that order, which would split it.", "The remaining notes are on the crystal's structure and ground state.", "The magnetic orders were compared without spin–orbit coupling, which is strong on Rh, and can change which is lowest.", "r²SCAN can give a metal moments that are too large, or that the real one lacks, and can choose the wrong order."], "caution": "Some of these results are doubtful; see the notes after them.", "structure": {"cell": {"a": 2.622, "c": 10.556}, "sites": [["Ni", "2g", 0, 0, 0.3245], ["Ni", "2h", 0.5, 0.5, 0.17], ["Rh", "1a", 0, 0, 0], ["Pt", "1d", 0.5, 0.5, 0.5]], "relaxed_in": "r²SCAN", "starting_structure": "a calculated one from the Alexandria database"}, "values": {"sites": {"Ni1": {"Vzz_1e21_V_per_m2": 0.32, "asymmetry": 0.0, "isotope": "61Ni", "quadrupole_coupling_size_MHz": 1.24, "highest_NQR_line_MHz": 0.619}, "Ni2": {"Vzz_1e21_V_per_m2": -2.64, "asymmetry": 0.0, "isotope": "61Ni", "quadrupole_coupling_size_MHz": 10.3, "highest_NQR_line_MHz": 5.16}, "Rh": {"Vzz_1e21_V_per_m2": null}, "Pt": {"Vzz_1e21_V_per_m2": 8.78, "asymmetry": 0.0, "Vzz_axis": "along c"}}}, "ground_state": {"method": "r²SCAN", "program": "our DFT code", "energy_above_hull_meV_per_atom": 54, "magnetic_order": "ferromagnetic"}, "notes_on_the_results": {"notes": ["In 10²¹ V/m², Vzz comes out as +0.2 (asymmetry 0.00) at Rh. That isn't given as a value, since it changes much with the k-points.", "By Löwdin's projections in our DFT code, Pt's d orbitals hold 9.02 electrons, and dxy + dx²−y² − (dxz + dyz)/2 − dz² is −0.08, with z along the axis of Vzz. These counts move charge from anions to cations, so they compare only between sites with like neighbours, and to about 0.03 electron. A positive imbalance makes Vzz more positive, but uneven p orbitals, which aren't counted, often outweigh it.", "The gradient at Pt is what is left of large parts that cancel.", "The gradient at Ni1 and Ni2 is less sure than the known error says. In our repeats of gradients over 0.3 × 10²¹ V/m² that passed our other checks, our DFT code's and VASP's sizes differed by over a quarter at 17 of 48 sites of Ni, against 4% of the sites of most other elements.", "At Ni1 and Ni2, a coarser mesh of k-points may change the gradient by up to a quarter, or by 0.04 × 10²¹ V/m² where it is small."]}, "run_times": {"this_property": ["Our DFT code, r²SCAN single point with electric field gradients (6 atoms, 5,290 k-points, spin-polarised): 68 s on 16 vCPUs (Intel Xeon).", "Our DFT code, r²SCAN single point with electric field gradients on a coarser k-mesh as a check (6 atoms, 2,592 k-points, spin-polarised): 96 s on 4 vCPUs (Intel Xeon).", "Our DFT code, r²SCAN single point (6 atoms, 1,352 k-points, spin-polarised): 68 s on 4 vCPUs (Intel Xeon).", "Together these used 29 vCPU-minutes."]}}